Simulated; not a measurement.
{"formula": "GdYb2VO6", "space_group": "C2/m", "property": "Bader charges", "method": {"name": "r²SCAN+U (U = 1 eV on V), with Bader's analysis of the density", "program": "our DFT code", "known_error": "In our tests on over 100 crystals, our DFT code's and VASP's mean charges of an element differed by 0.01 e in the median, and by about 0.3 e at most, in perchlorates, where our DFT code's match a calculation with all the electrons."}, "notes": ["A Bader charge is not an oxidation state: in a salt it's usually smaller, and in an alloy it also counts how the atoms share the space.", "Our own script averages the atoms' charges, and gives any maximum of the density on a bond between two like atoms of a non-metal or metalloid to those atoms.", "Electrons between the atoms, as in an electride, count as an atom's unless the density has a maximum there.", "The values leave out spin–orbit coupling.", "The remaining notes are on the crystal's structure and ground state.", "r²SCAN binds trivalent Yb too weakly, by about 0.6 eV for each Yb atom beyond its usual error, and divalent YbCl₂ by 0.4, in our tests against measurement. It also puts Yb's filled 4f levels too high, which narrows the gap of a compound of divalent Yb or closes it.", "r²SCAN+U can choose the wrong magnetic order, or give one to a crystal that really has none."], "caution": "The crystal's structure or ground state is in some doubt; see the notes after the results.", "structure": {"cell": {"a": 9.592, "b": 5.685, "c": 5.606, "beta": 123.25}, "sites": [["Gd", "2a", 0, 0, 0], ["Yb", "4i", 0.2465, 0, 0.7084], ["V", "2d", 0, 0.5, 0.5], ["O", "4i", 0.2805, 0, 0.1472], ["O", "8j", 0.0781, 0.2613, 0.3477]], "relaxed_in": "r²SCAN+U (U = 1 eV on V)", "starting_structure": "a calculated one from the Alexandria database"}, "values": {"mean_charges_e": {"Gd": 2.08, "Yb": 1.91, "V": 2.21, "O": -1.35}, "mean_basin_volumes_Å3": {"Gd": 13.9, "Yb": 14.1, "V": 6.9, "O": 13.2}}, "ground_state": {"method": "r²SCAN+U", "program": "our DFT code", "energy_above_hull_meV_per_atom": 158, "magnetic_order": "ferrimagnetic", "kind_of_order_is_decided_in_this_method": false}, "notes_on_the_results": {"notes": ["The remaining notes are on the crystal's structure and ground state.", "The magnetic order is undecided, since the lowest states are too close to rank with confidence.", "Against the structure on which the magnetic orders were first compared, the lowest one's relaxation strains the crystal by up to 1.8% and shifts atoms by up to 0.06 Å.", "The crystal comes out as a metal with its U, which suits insulators: a U favours moments, and an order of charges or orbitals that would open a gap can be missed."]}, "run_times": {"this_property": ["Our DFT code, r²SCAN+U single point with Bader charges (10 atoms, 768 k-points, spin-polarised): 2.9 min on 16 vCPUs (Intel Xeon)."]}}